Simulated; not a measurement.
{"formula": "AgCu2PSe4", "space_group": "I-42m", "property": "point defect", "of": {"defect": "Se vacancy"}, "method": {"name": "HSE06 supercell at one k-point, with the atoms held where r²SCAN left them after a search in PBEsol, and corrected for its size", "program": "VASP 6.6.1, with our DFT code for the band gap and the permittivities, and pydefect 0.10.1 for the correction", "known_error": "Seven anion vacancies' levels were 0.5 eV from measured ones on average."}, "notes": ["VASP then ran HSE06 on one of the defect's structures and on the perfect cell, with the atoms held. Those are the states that were stable in r²SCAN or might become so, and the hybrid hasn't tested any other charge. The valence-band top is the perfect cell's highest level, moved by r²SCAN's step from its k-point to the true top, and the gap of 1.3 eV is HSE06's by our DFT code.", "The remaining notes are on the crystal's structure and ground state.", "r²SCAN puts Cu's and Ag's filled d levels too high, so such a compound's gap is typically 0.6 to 1.1 eV too narrow, and can close."], "caution": "Some of these results are doubtful; see the notes after them.", "structure": {"cell": {"a": 5.788, "c": 10.389}, "sites": [["Ag", "2a", 0, 0, 0], ["Cu", "4d", 0, 0.5, 0.25], ["P", "2b", 0, 0, 0.5], ["Se", "8i", 0.2214, 0.2214, 0.3693]], "relaxed_in": "r²SCAN", "starting_structure": "a calculated one from the Alexandria database"}, "values": {"host_band_gap_eV": 1.25, "stable_charges": [0], "further_charges_may_be_stable": true, "transition_levels": []}, "ground_state": {"method": "r²SCAN", "program": "our DFT code", "energy_above_hull_meV_per_atom": 0, "magnetic_order": "none"}, "notes_on_the_results": {"notes": ["Charges from +2 to 0 were calculated, in a supercell of 48 atoms whose images lie 10.5 Å apart. There, at one mean-value k-point, away from Γ, VASP relaxed six defect structures with PBEsol, and then, with r²SCAN, the best at each charge that the defect held. A relaxation stops, often at its first step in the second functional, once it is predicted to gain under 4 meV more in the first or 8 meV in the second, and that gain is counted. One that runs out of steps may have up to 50 meV left. The size correction (after Kumagai and Oba) uses a static permittivity of 12.1 to 12.3 by axis, from our DFT code's perturbation theory with r²SCAN. That functional gives this crystal a direct gap of only 0.53 eV, so the permittivity is a rough one, from a coarse k-mesh that avoids the points of high symmetry.", "The defect is neutral at every Fermi level, with no level found in the gap. No positive state was found to be stable in the gap. No negative state was found to be stable in the gap.", "Counting from the valence-band top, the study from r²SCAN's energies, in the same gap, has no level in the gap.", "At a charge of 0, its nearest P (at first 2.26 Å away) moves about 0.25 Å inwards, its 2 nearest Cu (at first 2.40 Å away) move about 0.8 Å outwards, and its nearest Ag (at first 2.65 Å away) moves about 0.7 Å outwards.", "No run was made at a negative charge, since the search stops where PBEsol shows no level of the defect's own for more electrons, so such a state isn't ruled out."]}, "run_times": {"this_property": ["Our DFT code, r²SCAN single point (8 atoms, 75 k-points): 7 s on 4 vCPUs (AMD EPYC).", "Our DFT code, HSE06 single point with band energies (8 atoms, 5×5×5 k-mesh, bands at 4 k-points): 80 s on 16 vCPUs (AMD EPYC).", "Our DFT code, r²SCAN single point with band energies (8 atoms, 5×5×5 k-mesh, bands at 4 k-points): 10 s on 4 vCPUs (AMD EPYC).", "Our DFT code, r²SCAN DFPT permittivity and Born charges with their ground state (8 atoms, 75 k-points): 11 min on 4 vCPUs (AMD EPYC).", "Our DFT code, r²SCAN DFPT Γ-point phonons with their ground state (8 atoms, 75 k-points): 11 min on 16 vCPUs (AMD EPYC).", "pydefect, finite-size charge corrections, 3 runs: 2 to 3 s each on 4 vCPUs (AMD EPYC), summing to 8 s.", "Its runs, timed or not, include those on the perfect crystal, and the semilocal search for the defect's structures."]}}